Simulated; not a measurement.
{"formula": "SrRu2O8", "space_group": "R-3", "property": "vacancy", "of": {"defect": "Ru vacancy", "charge": 0}, "method": {"name": "r²SCAN supercell, relaxed in a fixed cell", "program": "dft", "known_error": "In 25 pure metals the vacancy's energy was 0.3 eV from the measured one on average and up to 1.1 eV off; no alloy or metallic compound was checked, and of magnetic compounds only two oxides, whose O vacancies were 0.3 and 0.9 eV too high."}, "notes": ["It is in a ferromagnetic supercell of 88 atoms that repeats every 11.6 Å.", "In the compound the chemical potential of Ru is at most its element's, and wherever it is lower, the vacancy costs less by as much.", "The remaining notes are on the crystal's structure and ground state.", "Without a U, r²SCAN can turn an insulating oxide or halide with moments into a metal.", "r²SCAN can give a metal moments that are too large, or that the real one lacks, and can choose the wrong order."], "caution": "The crystal's structure or ground state is in some doubt; see the notes after the results.", "values": {"formation_energy_with_its_atom_put_in_its_element_eV": 4.39, "the_same_with_no_atom_moved_eV": 12.42, "element_as": "hcp Ru (space group P6_3/mmc)", "change_of_net_moment_muB": -4.0}, "structure": {"cell": {"a": 6.955, "c": 12.511}, "sites": [["Sr", "3a", 0, 0, 0], ["Ru", "6c", 0, 0, 0.3394], ["O", "6c", 0, 0, 0.202], ["O", "18f", 0.0586, 0.2556, 0.6119]], "relaxed_in": "r²SCAN", "starting_structure": "a calculated one from the Alexandria database"}, "ground_state": {"method": "r²SCAN", "program": "dft", "energy_above_hull_meV_per_atom": 84, "magnetic_order": "ferromagnetic"}, "notes_on_the_results": {"notes": ["A magnetic order or a slight distortion makes its Ru atoms unlike, and this is the cheapest that was calculated. The energy with no atom moved is rough, since it adds the gain by relaxing as found on the relaxation's coarser k-points.", "Relaxing moves the nearest atoms: 4 O by between 0.72 Å inwards and 0.20 Å outwards. That counts only the distance from the site, and the whole move is up to 2.24 Å. The distances that shorten by 0.4 Å or more, to under 3.6 Å, are 2 O–O from 2.81 to 1.21 Å, 1 O–Sr from 5.12 to 3.15 Å, 1 O–Ru from 3.77 to 3.17 Å, 1 O–O from 4.41 to 2.81 Å, 1 O–O from 4.08 to 3.09 Å, 1 O–O from 4.27 to 3.14 Å and 1 more, which may include new bonds.", "The final run's finer k-points lowered the vacancy's energy by 0.45 eV, which is included. A learned potential (PET-OMat) gave DFT its first guesses. It also pushed the atoms around this vacancy to look for other minima, and the lowest that it reached in that way led DFT to the form that counts. Such a search can miss a still lower one. Also relaxed: another Ru from a pushed guess, at the same energy (its largest move is O's 2.24 Å and its shortest new contact is O–O at 1.21 Å); Ru from the undistorted crystal, 6.54 eV higher (its largest move is O's 0.56 Å); another Ru from the undistorted crystal, 6.54 eV higher (its largest move is O's 0.57 Å). Part of that comparison is only on the relaxation's coarser k-points.", "The remaining notes are on the crystal's structure and ground state.", "The crystal's relaxation began in space group C2/c with 22 atoms in the primitive cell, and didn't keep that symmetry, though it ended within 0.03 Å of some that it had lacked.", "The ground state leaves out spin–orbit coupling, which is strong on Ru, and can change or remove the moments, and with them the order and any gap."]}, "run_times": {"this_property": ["The learned potential PET-OMat, relaxations of a supercell with a vacancy (87 atoms, 2 defect positions): 3.3 min on 16 vCPUs (Intel Xeon).", "r²SCAN relaxation in a fixed cell, 5 runs (12 k-points, spin-polarised): from 3.4 min (87 atoms, 9 steps) to 19 min (87 atoms, 16 steps) on 16 vCPUs, summing to 53 min.", "r²SCAN single point, 3 runs (spin-polarised): from 97 s (44 atoms, 250 k-points) to 11 min (87 atoms, 12 k-points) on 16 vCPUs, summing to 22 min.", "r²SCAN single point (44 atoms, 24 k-points, spin-polarised): 59 s on 4 vCPUs (Intel Xeon 6975P-C).", "r²SCAN single point, 2 runs (87 atoms, 5×5×5 k-mesh, spin-polarised): 16 to 22 min each on 32 vCPUs (Intel Xeon).", "Together these used 42 vCPU-hours.", "Its runs, timed or not, include those on the perfect crystal, but not any shared ones behind its element's energy."]}}